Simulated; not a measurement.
{"formula": "BaVMoO6", "space_group": "C2", "property": "dielectric response", "method": {"name": "r²SCAN+U (U = 1 eV on V and 2.7 eV on Mo) finite displacements for the vibrations and the Born charges, by forces and Berry phases, and HSE06 perturbation theory for the electronic permittivity, at 0 K, in its magnetic order", "program": "dft", "known_error": "In our tests of this method on magnetic insulators in which HSE06 gave a value, most of them with a U, the electronic permittivity was typically 5% from the measured one (12 crystals, whose mean errors reached 10%), and the static one typically 7% (15, many measured at room temperature, whose mean errors reached 21%)."}, "notes": ["Perturbation theory here doesn't take r²SCAN with spin, so the electronic permittivity is HSE06's, on the same structure.", "The indices and the reflectance, at normal incidence, hold well below the gap and above the vibrations, and the polarisability is by Clausius and Mossotti's relation. A single permittivity is a mean over directions, and the single index and the reflectance follow from the mean electronic permittivity. The principal indices are listed lowest first, and the birefringence is their spread.", "Tensors have x along a and y in the plane of a and b, and a Born tensor is that of the atom at its site's listed position, with a row for each direction of the field. An element's sites are numbered in the structure's order.", "The listed frequencies are harmonic, at Γ and transverse, with each degenerate set given once, and a negative one is imaginary. Stability away from Γ wasn't calculated.", "The remaining notes are on the crystal's structure and ground state.", "r²SCAN+U can choose the wrong magnetic order, or give one to a crystal that really has none.", "A U can give moments to a compound with one d electron that really has none, as it does the metal SrVO₃, and VO₂, whose ions really pair."], "caution": "Some of these results are doubtful; see the notes after them.", "structure": {"cell": {"a": 5.072, "b": 9.17, "c": 5.65, "beta": 92.17}, "sites": [["Ba", "2a", 0, 0, 0], ["V", "2b", 0, 0.3418, 0.5], ["Mo", "2b", 0, 0.6654, 0.5], ["O", "4c", 0.109, 0.5036, 0.3135], ["O", "4c", 0.2091, 0.2042, 0.2986], ["O", "4c", 0.2083, 0.7986, 0.3056]], "relaxed_in": "r²SCAN+U (U = 1 eV on V and 2.7 eV on Mo)", "starting_structure": "a calculated one from the Alexandria database"}, "values": {"static_permittivity": null, "electronic_permittivity": 4.39, "ionic_permittivity": null, "refractive_index": 2.1, "principal_refractive_indices": [1.811, 2.223, 2.224], "birefringence": 0.413, "reflectance_below_the_gap": 0.125, "electronic_polarisability_Å3_per_formula_unit": 16.6, "static_permittivity_tensor": null, "electronic_permittivity_tensor": [[4.91, 0, 0.24], [0, 4.94, 0], [0.24, 0, 3.31]], "born_charges_e": [{"site": "Ba", "mean": 2.98, "tensor": [[2.66, 0, 0.25], [0, 2.58, 0], [0.01, 0, 3.71]]}, {"site": "V", "mean": 5.08, "tensor": [[6.67, 0, 1.49], [0, 6.46, 0], [0.52, 0, 2.11]]}, {"site": "Mo", "mean": 6.32, "tensor": [[6.96, 0, -0.18], [0, 8.02, 0], [0.33, 0, 3.99]]}, {"site": "O1", "mean": -2.36, "tensor": [[-1.43, -0.13, 0.66], [0.5, -4.1, -0.74], [0.6, -0.29, -1.56]]}, {"site": "O2", "mean": -2.24, "tensor": [[-3.02, 0.77, -1.02], [0.92, -1.95, -0.17], [-0.7, -0.28, -1.75]]}, {"site": "O3", "mean": -2.59, "tensor": [[-3.7, -1.41, -0.41], [-1.63, -2.48, 0.42], [-0.32, 0.45, -1.6]]}], "infrared_active_frequencies_cm-1": [-92, 86, 89, 95, 128, 192, 216, 220, 271, 288, 344, 362, 377, 430, 443, 465, 503, 522, 538, 623, 654, 663, 676, 769], "permittivity_that_each_adds": null, "other_optical_frequencies_cm-1": [], "highest_polar_longitudinal_frequency_cm-1": 801}, "ground_state": {"method": "r²SCAN+U", "program": "dft", "energy_above_hull_meV_per_atom": 91, "magnetic_order": "ferromagnetic", "kind_of_order_is_decided_in_this_method": false}, "notes_on_the_results": {"notes": ["The static permittivity is too unsure to count as a result. A vibration at Γ is imaginary, at 92i cm⁻¹, so in r²SCAN+U the crystal would distort, unless zero-point motion or heat holds it. The ions' response holds only at a minimum. Moving the atoms along the vibration at 92i cm⁻¹ would lower the space group to P1. From the electrons and the real vibrations alone, the static permittivity would be 25.4 along b, and from 9.75 to 26.4 in the plane of a and c, with a mean of 20.5. That leaves out a polar vibration that came out imaginary or at zero, so a real crystal's value may be far higher for a field along that vibration's dipole.", "The lowest optical vibration's kinetic energy is 48% V, 37% Mo and 13% O, and the highest one's 100% O.", "Where the gap without exact exchange is narrow or closed, as it is here, HSE06's electronic permittivity can be far off.", "For comparison, the crystal was relaxed again and calculated wholly in PBEsol, with a U of 4.38 eV on Mo and 2.4 eV on V. Its volume there is 1.6% smaller. Its gap on the k-mesh is then 1.03 eV. That gives a mean electronic permittivity of 5.64 and no firm static one, with the lowest vibration at 76i cm⁻¹. That relaxation, and any run in PBEsol with phonons or Berry phases, count in this record's times, but not in its values.", "The remaining notes are on the crystal's structure and ground state.", "The magnetic order is undecided, since the lowest states are too close to rank with confidence.", "The gap depends on the order: in r²SCAN+U and on the same k-points, another state, with opposed spins and no net moment, has a gap that is 0.07 eV wider."]}, "run_times": {"this_property": ["r²SCAN+U finite-difference Γ-point phonons with their ground state (9 atoms, 180 k-points, spin-polarised): 6.0 min on 16 vCPUs (Intel Xeon).", "r²SCAN+U single point with Berry-phase polarisation, 28 runs (9 atoms, 448 k-points, spin-polarised): 25 to 80 s each on 16 vCPUs, summing to 24 min.", "HSE06 single point (9 atoms, 60 k-points, spin-polarised): 3.4 min on 16 vCPUs (Intel Xeon).", "HSE06 DFPT permittivity and Born charges with their ground state (9 atoms, 60 k-points, further k-points of its own for the field's response, spin-polarised): 3.1 min on 32 vCPUs (Intel Xeon).", "PBEsol+U single point, 4 runs (9 atoms, spin-polarised): from 13 s (45 k-points, light settings) to 21 s (72 k-points) on 4 vCPUs (Intel Xeon), summing to 66 s.", "PBEsol+U search for the lowest filling of the orbitals, 2 runs (9 atoms, 3×3×3 k-mesh, spin-polarised, light settings): 14 to 40 s each on 4 vCPUs (Intel Xeon).", "PBEsol+U relaxation, 2 runs (9 atoms, 72 k-points, spin-polarised): 44 s (6 steps) and 46 s (8 steps) on 4 vCPUs (Intel Xeon).", "PBEsol+U relaxation (9 atoms, 300 k-points, spin-polarised, 2 steps): 13 s on 16 vCPUs (AMD EPYC).", "PBEsol+U single point with band energies (9 atoms, 300 k-points, bands at 153 k-points, spin-polarised): 38 s on 16 vCPUs (Intel Xeon).", "PBEsol+U single point with band energies, 2 runs (9 atoms, 300 k-points, spin-polarised): 45 s (bands at 17 k-points) and 64 s (bands at 37 k-points) on 4 vCPUs (Intel Xeon).", "PBEsol+U DFPT Γ-point phonons, permittivity and Born charges with their ground state (9 atoms, 180 k-points, further k-points of its own for the field's response, spin-polarised): 1.7 min on 16 vCPUs (Intel Xeon).", "Together these used 12 vCPU-hours."]}}